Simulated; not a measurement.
{"formula": "NdB6", "space_group": "Pm-3m", "property": "relaxed structure and ground state", "method": {"name": "r²SCAN+rVV10", "program": "our DFT code", "in_general": "The crystal is relaxed with density functional theory in our DFT code, a plane-wave PAW code, using r²SCAN+rVV10, with spin. That is r²SCAN, a meta-GGA functional, with the nonlocal rVV10 term for dispersion forces. DFT starts from a learned potential's guess (PET-MAD or PET-OMat) where that lies near the starting structure, and from the starting structure too where the guess goes far. A few collinear magnetic orders are tried wherever a moment survives, and the relaxation keeps the starting symmetry unless such an order lowers it. All this is at 0 K, for perfectly ordered crystals, without zero-point energy, spin–orbit coupling or a Hubbard U.", "caveats": ["Holding 4f in the core leaves false steps in formation energy. Beyond La's own error against measurement, our sesquioxides in plain r²SCAN are bound too weakly by 0.4 eV for each Pr, 0.25 for Nd and 0.1 for Sm, and too strongly by up to 0.1 for Tb to Er and 0.2 for Tm.", "The steps are smaller in alloys. The energy above competing phases mostly cancels these steps. A frozen 4f shell overstates the lanthanides' contraction. In our r²SCAN tests against measured cells, insulators' volumes were typically 2% too large with Pr or Nd and 1 to 2% too small with Dy to Tm, against 0.5% too large with Y, La or Lu.", "Our PAW files hold the 4f electrons of Nd in the core, as those of a trivalent ion, so its 4f moments and levels are left out unless a method treats that shell by name."]}, "notes": ["Nd is calculated as trivalent, with its 4f electrons held in the core, so their moment and levels are left out. Its PAW file is pslibrary's, regenerated by Quantum ESPRESSO 7.5's atomic code with an added f projector that was set by agreement with VASP.", "Holding 4f in the core leaves false steps in formation energy. Beyond La's own error against measurement, our sesquioxides in plain r²SCAN are bound too weakly by 0.4 eV for each Pr, 0.25 for Nd and 0.1 for Sm, and too strongly by up to 0.1 for Tb to Er and 0.2 for Tm. Gd's and Lu's, with 4f in the valence, are 0.15 and 0.2 too weak on that scale. The steps are smaller in alloys. The energy above competing phases mostly cancels these steps. A frozen 4f shell overstates the lanthanides' contraction. In our r²SCAN tests against measured cells, insulators' volumes were typically 2% too large with Pr or Nd and 1 to 2% too small with Dy to Tm, against 0.5% too large with Y, La or Lu."], "structure": {"cell": {"a": 4.123}, "sites": [["Nd", "1a", 0, 0, 0], ["B", "6f", 0.1996, 0.5, 0.5]], "relaxed_in": "r²SCAN+rVV10", "starting_structure": "a measured one from the Crystallography Open Database", "before_relaxation": {"space_group": "Pm-3m", "cell": {"a": 4.128}, "sites": [["Nd", "1a", 0, 0, 0], ["B", "6f", 0.207, 0.5, 0.5]]}}, "values": {"volume_Å3_per_atom": 10.01, "density_g_per_cm3": 4.95, "formation_energy_eV_per_atom": -0.549, "band_gap_eV": 0.0, "magnetic_order_without_4f_moments": "none"}, "measured": ["Measured at an unlisted temperature: a = 4.128 Å (Blum and Bertaut, Acta Crystallographica 7, 81, 1954; COD 2311004). The relaxed volume is 0.4% smaller. In the measured cell, the relaxed fractional coordinates put every atom within 0.04 Å of its measured place."], "notes_on_the_results": {"notes": ["Relaxed NdB₆: space group Pm-3m, 7 atoms in the primitive cell, 10.01 Å³ per atom, 4.95 g/cm³", "Neighbours: Nd has 24 B at 3.03 Å. B has 5 B (1 at 1.65 and 4 at 1.75 Å) and 4 Nd at 3.03 Å.", "Formation energy: −0.549 eV per atom, from double hcp Nd (space group P6_3/mmc) and α-rhombohedral B (space group R-3m).", "Magnetism: no moments survive from a start with parallel spins. Nd's 4f moment is left out, since its 4f electrons are held in the core.", "Band gap (r²SCAN+rVV10): none, so it is a metal. The density of states at the Fermi level, averaged over about 0.1 eV, is 0.10 per eV per atom."]}, "run_times": {"this_calculation": ["Our DFT code, r²SCAN+rVV10 single point, 4 runs (7 atoms): from 3 s (1,372 k-points) to 5 s (500 k-points, spin-polarised, light settings) on 4 vCPUs, summing to 15 s.", "Our DFT code, r²SCAN+rVV10 relaxation (7 atoms, 9×9×9 k-mesh, 5 steps): 8 s on 4 vCPUs (AMD EPYC).", "Our DFT code, r²SCAN+rVV10 single point with band energies (7 atoms, 686 k-points, bands at 118 k-points): 4 s on 4 vCPUs (AMD EPYC).", "Together these used 1.8 vCPU-minutes."]}}